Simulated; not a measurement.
{"formula": "Mn2IrS4", "space_group": "P4_122", "property": "a calculation that gave no result", "of": {"calculation": "the phonons' Boltzmann equation", "settings": {"functional": "r2SCAN", "temperature": 300, "grain": 100}}, "method": {"name": "the phonons' Boltzmann equation, for the crystal as relaxed in r²SCAN", "program": "dft"}, "notes": ["The remaining notes are on the crystal's structure and ground state.", "r²SCAN can choose the wrong magnetic order, or give one to a crystal that really has none."], "caution": "The crystal's structure or ground state is in some doubt; see the notes after the results.", "structure": {"cell": {"a": 7.18, "c": 9.991}, "sites": [["Mn", "4a", 0, 0.2452, 0], ["Mn", "4c", 0.2583, 0.2583, 0.375], ["Ir", "4b", 0.5, 0.2465, 0], ["S", "8d", 0.0168, 0.2587, 0.7582], ["S", "8d", 0.2589, 0.4725, 0.9867]], "relaxed_in": "r²SCAN", "starting_structure": "a calculated one from the Alexandria database"}, "ground_state": {"method": "r²SCAN", "program": "dft", "energy_above_hull_meV_per_atom": 55, "magnetic_order": "antiferromagnetic", "kind_of_order_is_decided_in_this_method": false}, "notes_on_the_results": {"notes": ["The conductivity isn't settled, since in 1 of the first 2 pairs of displaced supercells the electrons settled with other magnetic moments than the crystal's at rest.", "The remaining notes are on the crystal's structure and ground state.", "The magnetic order is undecided, since the lowest states are too close to rank with confidence.", "In its magnetic order, a distortion shifts atoms by up to 0.09 Å, which is averaged out in the structure that is given.", "The ground state's band edges weren't searched for again with spin–orbit coupling, so its gap with that may be too wide.", "Calculated moments can open a gap as narrow as this crystal's in one that is really a metal, as r²SCAN's do in TaSe₂, though a real gap may also be wider."]}, "run_times": {"this_calculation": ["Drawing of randomly displaced supercells: 3 s on 4 vCPUs (AMD EPYC).", "r²SCAN single point, 2 runs (280 atoms, 2×2×2 k-mesh, spin-polarised): 6.2 to 8.1 min each on 32 vCPUs (Intel Xeon).", "r²SCAN single point, 2 runs (168 atoms, 12 k-points, spin-polarised): 5.6 to 5.9 min each on 16 vCPUs (Intel Xeon).", "Together these used 11 vCPU-hours."]}}